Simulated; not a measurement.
{"formula": "Sr2MnSb2", "space_group": "Pnma", "property": "Mössbauer parameters", "of": {"nucleus": "121Sb"}, "method": {"name": "r²SCAN+rVV10", "program": "dft", "known_error": "In our tests its isomer shifts missed 16 measured ones by 0.5 mm/s on average, and its quadrupole couplings missed 83 measured ones of various elements, three of them Sb's, by 10% in the median."}, "notes": ["The parameters are for atoms at rest. Velocities are for the γ ray of 37.13 keV. The coupling is eQVzz, for the ground level's tabulated quadrupole moment Q of −543 mb (Stone, IAEA, INDC(NDS)-0833, 2021). A site's number counts its element's sites in the structure's order.", "The hyperfine field rests on the calculated magnetic order, leaves out its orbital and dipolar parts, and isn't given as a value. At Sb in Pd₂MnSb it was 15% too large (Phys. Rev. C 13, OSTI 7362589).", "The isomer shift is against InSb, from the density at the nucleus by a straight line that is fitted to the measured shifts of 16 sites. In our tests that line put InSb itself at +0.47 mm/s, and not at zero. How well it ranks similar crystals hasn't been tested.", "Spin–orbit coupling is left out, which can move the gradients at and beside Sb. In our tests it moved some heavy elements' by next to nothing, and Bi's in Bi₂Se₃ by over half.", "The gradients are those of the magnetic state, whose order, uneven filling of the orbitals or slight distortion can give a site a gradient or an asymmetry that the structure's symmetry forbids.", "Where the asymmetry is near 1, the signs and Vzz's axis say little.", "The remaining notes are on the crystal's structure and ground state.", "Without a U, the gap in r²SCAN+rVV10 of a compound with moments on an open d shell can be several times too narrow.", "r²SCAN+rVV10 can choose the wrong magnetic order, or give one to a crystal that really has none."], "values": {"sites": {"Sb1": {"isomer_shift_mm_per_s": 1.55, "quadrupole_coupling_mm_per_s": -3.64, "Vzz_1e21_V_per_m2": 8.3, "asymmetry": 0.78, "Vzz_axis": "at 13° to its shortest bond (to Mn)", "contact_hyperfine_field_T": null}, "Sb2": {"isomer_shift_mm_per_s": 1.37, "quadrupole_coupling_mm_per_s": 1.74, "Vzz_1e21_V_per_m2": -3.97, "asymmetry": 0.71, "Vzz_axis": "towards a neighbouring Mn", "contact_hyperfine_field_T": null}, "Sb3": {"isomer_shift_mm_per_s": 1.48, "quadrupole_coupling_mm_per_s": 3.63, "Vzz_1e21_V_per_m2": -8.27, "asymmetry": 0.72, "Vzz_axis": "at 80° to its shortest bond (to Mn)", "contact_hyperfine_field_T": null}, "Sb4": {"isomer_shift_mm_per_s": 1.55, "quadrupole_coupling_mm_per_s": 3.39, "Vzz_1e21_V_per_m2": -7.72, "asymmetry": 0.82, "Vzz_axis": "at 69° to its shortest bond (to Mn)", "contact_hyperfine_field_T": null}}, "mean_isomer_shift_mm_per_s": 1.5}, "structure": {"cell": {"a": 15.971, "b": 14.508, "c": 8.255}, "sites": [["Sr", "4c", 0.1256, 0.25, 0.0035], ["Sr", "4c", 0.3733, 0.25, 0.0923], ["Sr", "8d", 0.1091, 0.0597, 0.6264], ["Sr", "8d", 0.1146, 0.5987, 0.0875], ["Mn", "4c", 0.0783, 0.25, 0.4033], ["Mn", "8d", 0.2024, 0.0876, 0.2586], ["Sb", "4c", 0.0013, 0.25, 0.707], ["Sb", "4c", 0.2478, 0.25, 0.4163], ["Sb", "8d", 0.0254, 0.0961, 0.2413], ["Sb", "8d", 0.2485, 0.5691, 0.4331]], "relaxed_in": "r²SCAN+rVV10", "starting_structure": "a measured one from the Crystallography Open Database"}, "ground_state": {"method": "r²SCAN+rVV10", "program": "dft", "energy_above_hull_meV_per_atom": 0, "magnetic_order": "antiferromagnetic"}, "notes_on_the_results": {"notes": ["At Sb1 the calculation gives a contact hyperfine field of size 4.6 T.", "At Sb2 the calculation gives a contact hyperfine field of size 6.1 T.", "At Sb3 the calculation gives a contact hyperfine field of size 2.9 T.", "At Sb4 the calculation gives a contact hyperfine field of size 0.3 T.", "By Löwdin's projections, Sb1's valence shell holds 1.47 s and 4.12 p electrons, of which the p orbital along the axis of Vzz holds 1.34 electrons, and the two across it 1.39 each on average; Sb3's valence shell holds 1.52 s and 4.14 p electrons, of which the p orbital along the axis of Vzz holds 1.42 electrons, and the two across it 1.36 each on average; Sb4's valence shell holds 1.52 s and 4.17 p electrons, of which the p orbital along the axis of Vzz holds 1.42 electrons, and the two across it 1.37 each on average. These counts move charge from anions to cations, so they compare only between sites with like neighbours, and to about 0.03 electron. In our tests an imbalance of under 0.2 electron followed the gradient poorly. In a few test crystals an s electron was worth about −19 mm/s of shift, and a p electron +1."]}, "run_times": {"this_property": ["r²SCAN+rVV10 single point with electric field gradients (60 atoms, 24 k-points, spin-polarised): 6.8 min on 16 vCPUs (AMD EPYC).", "r²SCAN+rVV10 single point (60 atoms, 24 k-points, spin-polarised): 9.4 min on 16 vCPUs (AMD EPYC).", "Together these used 4.3 vCPU-hours."]}}